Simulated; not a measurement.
{"formula": "Mg14CoVO16", "space_group": "Pmmm", "property": "electric field gradients and quadrupole couplings", "method": {"name": "r²SCAN+U (U = 2.3 eV on Co and 1 eV on V)", "program": "dft", "known_error": "In our tests on 74 crystals, none a known magnet or with a U, 83 quadrupole couplings lay typically 10% from the measured ones, but small ones can be far off, and in four salts with nearly degenerate d orbitals Fe's Mössbauer splittings were mostly 1.6 to 3 times too large."}, "notes": ["The gradients are for atoms at rest. Vzz is the tensor's principal value of largest size. A coupling is the size of eQVzz/h, for the isotope's tabulated quadrupole moment Q (Stone, IAEA, INDC(NDS)-0833, 2021). A site's number counts its element's sites in the structure's order.", "The gradients are those of the magnetic state, whose order, uneven filling of the orbitals or slight distortion can give a site a gradient or an asymmetry that the structure's symmetry forbids. Where it makes a site's atoms differ, the largest is given. An NQR line leaves out the hyperfine field of that order, which would split it.", "The remaining notes are on the crystal's structure and ground state.", "In our tests on oxides, the gap in r²SCAN with a U missed measured ones by 0.5 eV on average, and was about as often too wide as too narrow.", "r²SCAN+U can choose the wrong magnetic order, or give one to a crystal that really has none."], "caution": "Some of these results are doubtful; see the notes after them.", "structure": {"cell": {"a": 4.22, "b": 8.439, "c": 8.43}, "sites": [["Mg", "1a", 0, 0, 0], ["Mg", "1c", 0, 0, 0.5], ["Mg", "2o", 0.5, 0.2503, 0], ["Mg", "2p", 0.5, 0.2492, 0.5], ["Mg", "2s", 0.5, 0, 0.2498], ["Mg", "2t", 0.5, 0.5, 0.2487], ["Mg", "4u", 0, 0.2495, 0.2491], ["Co", "1e", 0, 0.5, 0], ["V", "1g", 0, 0.5, 0.5], ["O", "1b", 0.5, 0, 0], ["O", "1d", 0.5, 0, 0.5], ["O", "1f", 0.5, 0.5, 0], ["O", "1h", 0.5, 0.5, 0.5], ["O", "2m", 0, 0.2456, 0], ["O", "2n", 0, 0.2454, 0.5], ["O", "2q", 0, 0, 0.2499], ["O", "2r", 0, 0.5, 0.2478], ["O", "4v", 0.5, 0.2508, 0.25]], "relaxed_in": "r²SCAN+U (U = 2.3 eV on Co and 1 eV on V)", "starting_structure": "a calculated one from the Materials Project"}, "values": {"sites": {"Mg1": {"Vzz_1e21_V_per_m2": -0.3, "asymmetry": 0.1, "isotope": "25Mg", "quadrupole_coupling_size_MHz": 1.44, "highest_NQR_line_MHz": 0.433}, "Mg2": {"Vzz_1e21_V_per_m2": -0.31, "asymmetry": 0.14, "isotope": "25Mg", "quadrupole_coupling_size_MHz": 1.49, "highest_NQR_line_MHz": 0.446}, "Mg3": {"Vzz_1e21_V_per_m2": -0.046, "asymmetry": 0.26, "isotope": "25Mg", "quadrupole_coupling_size_MHz": 0.219, "highest_NQR_line_MHz": 0.065}, "Mg4": {"Vzz_1e21_V_per_m2": -0.073, "asymmetry": 0.1, "isotope": "25Mg", "quadrupole_coupling_size_MHz": 0.351, "highest_NQR_line_MHz": 0.105}, "Mg5": {"Vzz_1e21_V_per_m2": 0.131, "asymmetry": 0.39, "isotope": "25Mg", "quadrupole_coupling_size_MHz": 0.63, "highest_NQR_line_MHz": 0.184}, "Mg6": {"Vzz_1e21_V_per_m2": -0.196, "asymmetry": 0.36, "isotope": "25Mg", "quadrupole_coupling_size_MHz": 0.941, "highest_NQR_line_MHz": 0.275}, "Mg7": {"Vzz_1e21_V_per_m2": 0.048, "asymmetry": 0.2, "isotope": "25Mg", "quadrupole_coupling_size_MHz": 0.23, "highest_NQR_line_MHz": 0.068}, "Co": {"Vzz_1e21_V_per_m2": 9.97, "asymmetry": 0.64, "isotope": "59Co", "quadrupole_coupling_size_MHz": 101, "highest_NQR_line_MHz": 20.8}, "V": {"Vzz_1e21_V_per_m2": -0.82, "asymmetry": 0.22, "Vzz_axis": "towards a neighbouring O", "isotope": "51V", "quadrupole_coupling_size_MHz": 1.04, "highest_NQR_line_MHz": 0.221}, "O1": {"Vzz_1e21_V_per_m2": -0.158, "asymmetry": 0.8, "isotope": "17O", "quadrupole_coupling_size_MHz": 0.098, "highest_NQR_line_MHz": 0.027}, "O2": {"Vzz_1e21_V_per_m2": 0.166, "asymmetry": 0.79, "isotope": "17O", "quadrupole_coupling_size_MHz": 0.103, "highest_NQR_line_MHz": 0.028}, "O3": {"Vzz_1e21_V_per_m2": 3.56, "asymmetry": 0.26, "isotope": "17O", "quadrupole_coupling_size_MHz": 2.2, "highest_NQR_line_MHz": 0.652}, "O4": {"Vzz_1e21_V_per_m2": 1.82, "asymmetry": 0.01, "isotope": "17O", "quadrupole_coupling_size_MHz": 1.13, "highest_NQR_line_MHz": 0.338}, "O5": {"Vzz_1e21_V_per_m2": 1.5, "asymmetry": 0.24, "isotope": "17O", "quadrupole_coupling_size_MHz": 0.928, "highest_NQR_line_MHz": 0.275}, "O6": {"Vzz_1e21_V_per_m2": 0.97, "asymmetry": 0.09, "isotope": "17O", "quadrupole_coupling_size_MHz": 0.599, "highest_NQR_line_MHz": 0.179}, "O7": {"Vzz_1e21_V_per_m2": 0.175, "asymmetry": 0.99, "isotope": "17O", "quadrupole_coupling_size_MHz": 0.108, "highest_NQR_line_MHz": 0.029}, "O8": {"Vzz_1e21_V_per_m2": 2.57, "asymmetry": 0.39, "isotope": "17O", "quadrupole_coupling_size_MHz": 1.59, "highest_NQR_line_MHz": 0.464}, "O9": {"Vzz_1e21_V_per_m2": -0.031, "asymmetry": 0.3, "isotope": "17O", "quadrupole_coupling_size_MHz": 0.019, "highest_NQR_line_MHz": 0.006}}}, "ground_state": {"method": "r²SCAN+U", "program": "dft", "energy_above_hull_meV_per_atom": 36, "magnetic_order": "antiferromagnetic"}, "notes_on_the_results": {"notes": ["By Löwdin's projections, V's d orbitals hold 3.71 electrons, and dxy + dx²−y² − (dxz + dyz)/2 − dz² is −0.01, with z along the axis of Vzz. These counts move charge from anions to cations, so they compare only between sites with like neighbours, and to about 0.03 electron. A positive imbalance makes Vzz more positive, but uneven p orbitals, which aren't counted, often outweigh it.", "Where the asymmetry is near 1, Vzz's sign and axis say little.", "The remaining notes are on the crystal's structure and ground state.", "The lowest calculated mixture of competing phases rests on the fitted energy of Co, with which that metal's compounds are usually off by 0.1 eV for each of its atoms, and seldom by over 0.3. Alloys and other metal-rich compounds of Co are left out in r²SCAN+U, and one of them might lower the mixture.", "The electrons with a U may settle in several states, and this is the lowest that a search found in this cell."]}, "run_times": {"this_property": ["r²SCAN+U single point with electric field gradients (64 atoms, 90 k-points, spin-polarised): 6.6 min on 16 vCPUs (AMD EPYC).", "r²SCAN+U single point (64 atoms, 90 k-points, spin-polarised): 9.2 min on 16 vCPUs (AMD EPYC).", "Together these used 4.2 vCPU-hours."]}}